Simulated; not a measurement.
{"material": "amorphous Si₇₈B₁₄Ca₈ oxynitride with 78% N", "nominal_atomic_percent": {"B": 6.01, "Ca": 3.43, "N": 44.54, "O": 12.56, "Si": 33.46}, "how_its_cells_were_made": "The learned potential PET-MAD-S 1.6 cooled 6 melts of about 99 atoms (starting temperature 3900 to 4300 K) at 110 to 120 K/ps, with its pressure corrected to DFT's, to 45% of their starting temperature, and then to 300 K in a few ps. VASP, in r²SCAN+rVV10 without spin, then relaxed each glass's atoms and volume at 0 K. Springs kept the hot anions from pairing. So fast a quench leaves more disorder than a real glass has, and the composition may really crystallise or unmix.", "caution": "Some of these results are doubtful; see the notes after them.", "cell": "Number 2 of 6. One cell's values scatter about the glass's.", "atoms_in_the_cell": {"B": 6, "Ca": 4, "N": 44, "O": 13, "Si": 33}, "structure": {"method": "A learned potential's quench, last relaxed in r²SCAN+rVV10 by our DFT code.", "cubic_cell_side_angstrom": 10.554, "positions_angstrom": {"B": [[3.54, 9.2, 10.32], [6.79, 3.83, 2.81], [5.97, 9.7, 10.55], [6.25, 1.5, 0.57], [0.53, 6.96, 4.85], [2.77, 2.6, 10.25]], "Ca": [[4.83, 6.62, 2.92], [6.76, 1.54, 4.81], [0.2, 5.06, 0.61], [7.27, 6.24, 0.62]], "N": [[5.92, 6.86, 8.15], [3.73, 5.99, 6.45], [2.26, 9.0, 0.31], [8.49, 1.79, 9.12], [2.01, 2.65, 8.97], [3.42, 10.18, 2.6], [9.73, 1.36, 2.07], [0.12, 3.52, 3.04], [5.21, 1.68, 1.62], [10.37, 4.7, 8.86], [4.59, 9.97, 0.26], [8.01, 9.7, 8.48], [2.35, 8.59, 6.8], [3.62, 8.3, 9.1], [6.89, 0.25, 0.22], [6.29, 8.43, 9.94], [8.2, 7.23, 3.98], [7.7, 8.44, 6.43], [2.38, 5.11, 2.26], [2.02, 6.12, 10.21], [8.62, 7.15, 9.09], [3.84, 2.92, 6.83], [4.15, 8.44, 4.78], [2.83, 3.63, 4.65], [7.79, 3.11, 3.3], [1.93, 6.61, 4.8], [8.79, 3.83, 0.76], [8.48, 5.7, 6.69], [0.54, 8.12, 8.89], [8.8, 9.23, 2.71], [4.71, 6.27, 0.32], [3.6, 3.69, 0.28], [6.27, 9.63, 4.25], [10.39, 2.3, 7.14], [0.12, 6.77, 3.44], [7.71, 4.52, 8.8], [10.36, 7.47, 5.96], [6.39, 2.79, 10.51], [9.52, 9.83, 0.06], [5.74, 4.44, 2.23], [9.66, 7.2, 1.0], [4.48, 1.0, 4.72], [10.39, 10.0, 6.82], [2.13, 1.2, 6.29]], "O": [[2.02, 2.03, 2.87], [3.53, 0.34, 8.27], [5.14, 9.27, 6.99], [0.71, 9.8, 2.33], [8.25, 0.74, 6.42], [5.99, 6.94, 5.47], [7.75, 2.97, 6.6], [1.55, 4.44, 6.91], [5.94, 4.61, 6.49], [0.1, 1.07, 4.61], [6.42, 7.86, 2.15], [2.81, 1.39, 0.35], [2.57, 7.71, 2.48]], "Si": [[9.71, 8.13, 10.09], [0.64, 8.5, 7.17], [5.04, 7.29, 9.57], [3.65, 9.38, 7.67], [9.13, 3.04, 2.21], [8.62, 7.11, 5.67], [1.89, 3.69, 3.2], [3.06, 7.45, 5.7], [8.76, 1.99, 7.43], [8.3, 0.19, 9.78], [5.15, 3.33, 1.04], [9.75, 10.23, 1.73], [7.26, 8.1, 8.48], [3.26, 5.38, 0.46], [1.97, 7.69, 9.73], [0.75, 3.59, 8.05], [1.75, 6.47, 3.11], [2.9, 1.78, 7.74], [7.4, 4.45, 7.12], [4.41, 10.03, 4.03], [8.66, 9.81, 6.95], [5.85, 8.6, 5.62], [3.01, 4.38, 6.24], [0.41, 1.77, 3.19], [9.06, 5.61, 8.39], [0.48, 0.98, 6.2], [7.95, 3.26, 9.96], [2.17, 9.21, 1.98], [9.42, 7.57, 2.68], [3.35, 2.06, 5.34], [7.3, 8.61, 3.27], [5.38, 6.1, 6.74], [3.94, 0.64, 1.3]]}}, "density": {"method": "The volume that VASP's r²SCAN+rVV10 gave after the learned potential's quench.", "known_error": "It was 4% from the measured density (root mean square) in 45 oxide glasses and dense films.", "g_per_cm3": 2.79}, "thermal_conductivity": {"method": "Calculated by the harmonic theory of Allen and Feldman, in r²SCAN+rVV10 without spin, by our plane-wave PAW DFT code. That relaxed the cell's atoms again at its volume, to 0.003 eV/Å, and found its force constants by perturbation theory, at 500 eV and Γ. They were interpolated to 4×4×4 wavevectors, with the long-ranged forces of the Born charges. A mode's diffusivity sums its couplings to the others by the heat flux, and we gave that sum's delta function a Gaussian's standard deviation of 1.8 meV, which is four spacings of the lower half of the modes. The modes have Bose–Einstein statistics, and the structure is frozen at every temperature. Anharmonicity, the long free paths of sound waves, any electrons' heat and a film's interfaces are left out.", "known_error": "It usually reads low, and it failed its check on films. For about 55 bulk oxide glasses at room temperature, it gave a median 0.8 of the measured value, and 0.65 to 1.1 for eight in ten. About a quarter of those were measured as diffusivities, which we multiplied by our own heat capacities. For 19 oxide and nitride films the median was 0.8 too, but that range was 0.5 to 1.6, and it predicted the changes between one laboratory's films no better than assuming none. In–Zn and In–Ga–Zn oxides read 0.45 to 0.75, and no oxide of Hf or Zr could be checked. Other temperatures are nearly unchecked, and the cold values can be much lower still, as Si₃N₄'s was at 100 K.", "cautions": ["Some of these results are doubtful; see the notes after them."], "at_300_k_w_per_m_k": 1.11, "along_x_y_and_z_at_300_k_w_per_m_k": [1.13, 1.21, 0.987], "by_temperature_w_per_m_k": {"100 K": 0.438, "150 K": 0.68, "200 K": 0.864, "250 K": 1.0, "300 K": 1.11, "400 K": 1.25, "500 K": 1.34, "600 K": 1.39}, "notes_on_the_results": {"cautions": ["In this cell, halving or doubling the Gaussian changes the value at 100 K by 14%."]}}, "dielectric_response": {"method": "Perturbation theory in r²SCAN+rVV10 by our DFT code, on a shifted 2×2×2 mesh, with the ions' part from the harmonic modes at Γ. One soft mode can dominate that part in a cell.", "known_error": "These weren't themselves checked against measurements. In 356 oxide cells both constants were a median 2% above those of a method in VASP, whose static constant erred by about 25% against measured oxides. That one was 1.6 to 1.8 times too high for five of nine films with much La or Zr, and only 0.4 to 0.6 of the four highest measured constants, those of Nb₂O₅, SrTa₂O₆, LaLuO₃ and a bismuth borate.", "electronic_dielectric_constant": 3.58, "static_dielectric_constant": 7.8, "mean_born_charges_e": {"B": 1.87, "Ca": 2.45, "N": -2.32, "O": -1.94, "Si": 3.21}}, "notes_on_the_results": {"caution": ["In this cell, as last relaxed in r²SCAN+rVV10 by our DFT code, boron has only two neighbours within 2 Å at 1 of 6 sites. The learned potential's fast quench often leaves such atoms, which a real glass needn't have. In r²SCAN+rVV10, cells with them typically have a harmonic mode at 1,800 to 2,100 cm⁻¹, which cells without them lack."]}, "run_times": ["r²SCAN+rVV10 relaxation, perturbation theory with a field and Allen–Feldman sums in our DFT code (100 atoms): 322 s on 16 vCPUs (AMD EPYC)."]}